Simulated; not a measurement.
{"formula": "Cu2InGeTe4", "space_group": "I-42m", "property": "plasma frequency and Fermi velocity", "method": {"name": "r²SCAN+rVV10", "program": "The DFT code and BoltzTraP2 26.3.1", "known_error": "In our tests on 28 metals, its plasma frequencies missed the measured ones by 13% in the median and were mostly too high, most of all in the magnets Fe and FeSn, at 1.7 and 2.6 times the measured."}, "notes": ["BoltzTraP2 interpolated the bands from 89 irreducible k-points. The sums over the Fermi surface are at 300 K, without spin–orbit coupling. The plasma frequency is Drude's, unscreened. All electrons are taken to have one mean free path λ, which isn't calculated. Correlations that make electrons heavier are left out."], "structure": {"cell": {"a": 6.18, "c": 12.287}, "sites": [["Cu", "4d", 0, 0.5, 0.25], ["In", "2a", 0, 0, 0], ["Ge", "2b", 0, 0, 0.5], ["Te", "8i", 0.2463, 0.2463, 0.3592]], "relaxed_in": "r²SCAN+rVV10", "starting_structure": "a calculated one from the Alexandria database"}, "values": {"plasma_frequency_eV": 2.03, "rms_fermi_velocity_1e5_m_per_s": 3.06, "resistivity_times_mean_free_path_1e-16_ohm_m2": 38.7, "lowest_plasma_frequency_eV": 1.39, "highest_plasma_frequency_eV": 2.28, "resistivity_times_mean_free_path_along_best_axis_1e-16_ohm_m2": 31.8, "resistivity_times_mean_free_path_along_worst_axis_1e-16_ohm_m2": 68.4}, "ground_state": {"method": "r²SCAN+rVV10", "program": "dft", "energy_above_hull_meV_per_atom": 75, "magnetic_order": "none"}, "notes_on_the_results": {"notes": ["The plasma frequency is 2.28 eV in the ab plane and 1.39 along c, with a root mean square of 2.03. On their own k-mesh, these sums have 0.49 states per eV and atom at the Fermi level.", "The resistivity times λ is 31.8 × 10⁻¹⁶ Ω m² in the ab plane and 68.4 along c, with a harmonic mean of 38.7."]}, "run_times": {"this_property": ["r²SCAN+rVV10 single point with band energies (8 atoms, 200 k-points, bands at 46 k-points): 23 s on 4 vCPUs (AMD EPYC).", "r²SCAN+rVV10 single point with band energies, 2 runs (8 atoms, 200 k-points): 12 s (bands at 89 k-points) and 30 s (bands at 320 k-points) on 16 vCPUs (AMD EPYC).", "BoltzTraP2, band interpolation and Boltzmann transport, 2 runs (8 atoms, 2 bands): 2 s (46 irreducible k-points) and 2 s (89 irreducible k-points) on 4 vCPUs (AMD EPYC).", "Together these used 13 vCPU-minutes."]}}